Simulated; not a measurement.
{"formula": "Na2VO2(PO4)", "space_group": "P2_1/c", "property": "orbital make-up of the electronic states", "method": {"name": "r²SCAN, with Löwdin's projections of the states", "program": "our DFT code", "known_error": "In our tests on 61 crystals, our DFT code and VASP agreed within 0.05 eV on a centre and 1 point on a share nine times in ten, but another choice of orbitals often changes a share by 10 to 60% of itself, and typically moves a centre by 0.1 eV, or by 0.3 for an early metal's d and 0.7 for a metal's p."}, "notes": ["Our DFT code projects the states on free atoms' orbitals, made orthogonal by Löwdin's method, and our own script averages over energy, so counts and shares are approximate.", "A shell's centre is the mean energy of the middle 80% of its filled states, over all its element's atoms, and its marks are the means around their 10% and 90% points. Its count includes its share of the bonds, so a formally empty shell has one too.", "What a shell has below the lowest energy that is counted, as in the 2s bands of N, O and F, is left out, so its count can be short.", "Energies are from the valence-band top, and states are counted down to −12 eV. A shell may have gaps between its marks, so its centre is a mean and needn't be a level. Weight in a distant band can pull a mark far out, and the centre too.", "The shares of the highest filled and the lowest empty state are means over any states that are degenerate with them. Those within 0.3 eV can differ, since a flatter band nearby can outweigh that state.", "The rest of the states lies in shells that aren't named, such as most elements' outer s, or in no orbital, as between the atoms. Most metals' empty p shells aren't projected on, so their neighbours' counts and shares take in part of that weight.", "The remaining notes are on the crystal's structure and ground state.", "In a chromate or an alkali metal's vanadate, the gap in r²SCAN can be too wide, as four were by 15 to 23% in our tests."], "values": {"filled_shells": {"V 3d": {"electrons_per_atom": 3.0, "centre_eV": -2.7, "lower_mark_eV": -4.6, "upper_mark_eV": -1.3}, "P 3p": {"electrons_per_atom": 1.0, "centre_eV": -4.71, "lower_mark_eV": -5.4, "upper_mark_eV": -2.4}, "O 2p": {"electrons_per_atom": 4.9, "centre_eV": -2.15, "lower_mark_eV": -5.1, "upper_mark_eV": -0.3}}, "shares_within_0.3_eV_of_the_valence_band_top_percent": {"O 2p": 98, "V 3d": 1, "the rest": 1}, "shares_within_0.3_eV_of_the_conduction_band_bottom_percent": {"V 3d": 72, "O 2p": 23, "P 3p": 1, "the rest": 4}, "shares_of_the_highest_filled_state_percent": {"O 2p": 98, "the rest": 1}, "shares_of_the_lowest_empty_state_percent": {"V 3d": 73, "O 2p": 20, "P 3p": 1, "the rest": 5}}, "structure": {"cell": {"a": 6.15, "b": 12.471, "c": 8.052, "beta": 119.2}, "sites": [["Na", "4e", 0.1032, 0.1429, 0.4214], ["Na", "4e", 0.258, 0.0762, 0.0683], ["V", "4e", 0.4131, 0.7176, 0.6227], ["P", "4e", 0.2159, 0.6116, 0.8051], ["O", "4e", 0.0793, 0.5067, 0.7443], ["O", "4e", 0.0983, 0.6961, 0.6429], ["O", "4e", 0.2291, 0.6543, 0.9899], ["O", "4e", 0.3129, 0.2259, 0.2619], ["O", "4e", 0.4062, 0.6448, 0.453], ["O", "4e", 0.4815, 0.608, 0.8231]], "relaxed_in": "r²SCAN", "starting_structure": "a measured one from the Crystallography Open Database"}, "ground_state": {"method": "r²SCAN", "program": "our DFT code", "energy_above_hull_meV_per_atom": 0, "magnetic_order": "none"}, "run_times": {"this_property": ["Our DFT code, r²SCAN single point with density of states (40 atoms, 60 k-points, 400-point k-mesh for the density of states): 1.9 min on 16 vCPUs (AMD EPYC)."]}}